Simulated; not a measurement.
{"formula": "Fe2NiCu", "space_group": "Pmmm", "property": "orbital make-up of the electronic states", "method": {"name": "r²SCAN, with Löwdin's projections of the states", "program": "our DFT code", "known_error": "In our tests on 61 crystals, our DFT code and VASP agreed within 0.05 eV on a centre and 1 point on a share nine times in ten, but another choice of orbitals often changes a share by 10 to 60% of itself, and typically moves a centre by 0.1 eV, or by 0.3 for an early metal's d and 0.7 for a metal's p."}, "notes": ["Our DFT code projects the states on free atoms' orbitals, made orthogonal by Löwdin's method, and our own script averages over energy, so counts and shares are approximate.", "A shell's centre is the mean energy of the middle 80% of its filled states, over all its element's atoms, and its marks are the means around their 10% and 90% points. Its count includes its share of the bonds, so a formally empty shell has one too.", "Energies are from the Fermi level, and states are counted down to −12 eV. A shell may have gaps between its marks, so its centre is a mean and needn't be a level. Weight in a distant band can pull a mark far out, and the centre too.", "Densities of states are of both spins, and are converged to about 5%, except beside narrow peaks and in dips. Those at the Fermi level are averaged over about 0.1 eV, so beside a steep edge they take in its tail.", "The rest of the states lies in shells that aren't named, such as most elements' outer s, or in no orbital, as between the atoms. Most metals' empty p shells aren't projected on, so their neighbours' counts and shares take in part of that weight.", "The remaining notes are on the crystal's structure and ground state.", "r²SCAN puts the magnetic metals Cr, Fe and Co too low in energy beside many of their compounds, so one that has been made can seem unstable, most of all where that element is among its competing phases.", "r²SCAN can give a metal moments that are too large, or that the real one lacks, and can choose the wrong order."], "structure": {"cell": {"a": 2.512, "b": 3.655, "c": 4.985}, "sites": [["Fe", "2q", 0, 0, 0.2445], ["Ni", "1f", 0.5, 0.5, 0], ["Cu", "1h", 0.5, 0.5, 0.5]], "relaxed_in": "r²SCAN", "starting_structure": "a calculated one from the Alexandria database"}, "values": {"filled_shells": {"Fe 3d": {"electrons_per_atom": 6.7, "centre_eV": -2.93, "lower_mark_eV": -5.0, "upper_mark_eV": -0.9}, "Ni 3d": {"electrons_per_atom": 8.8, "centre_eV": -2.39, "lower_mark_eV": -4.3, "upper_mark_eV": -1.1}, "Cu 3d": {"electrons_per_atom": 9.7, "centre_eV": -3.44, "lower_mark_eV": -4.8, "upper_mark_eV": -2.0}}, "states_at_the_fermi_level_per_eV_per_atom": 0.48, "mean_states_per_eV_per_atom_in_ranges_from_the_fermi_level": {"−1.5 to 0 eV": 0.95, "−0.3 to 0 eV": 0.58, "0 to 0.3 eV": 0.51, "0 to 1.5 eV": 0.66}, "shares_at_the_fermi_level_percent": {"Fe 3d": 51, "Ni 3d": 19, "Cu 3d": 7, "the rest": 23}, "states_at_the_fermi_level_per_eV_per_atom_of_its_element": {"Fe 3d": 0.49, "Ni 3d": 0.37, "Cu 3d": 0.14}}, "ground_state": {"method": "r²SCAN", "program": "our DFT code", "energy_above_hull_meV_per_atom": 70, "magnetic_order": "ferromagnetic"}, "notes_on_the_results": {"notes": ["Within 1.5 eV of the Fermi level the density of states, per eV and atom and averaged over about 0.1 eV, is highest (1.96) at the lower end of that range. Within 1.5 eV of the Fermi level it is lowest (0.47) at +0.05 eV."]}, "run_times": {"this_property": ["Our DFT code, r²SCAN single point with density of states (4 atoms, 980 k-points, 6,084-point k-mesh for the density of states, spin-polarised): 29 s on 16 vCPUs (AMD EPYC)."]}}